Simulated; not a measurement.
{"formula": "Mo5Ge3", "space_group": "P6_3/mcm", "property": "a structure, formation energy and energy above competing phases from up to four learned potentials", "method": {"name": "a look by learned potentials, starting from the crystal as relaxed in r²SCAN", "program": "UPET 0.3.1; MACE 0.3.16; ASE 3.30", "run_in": "the learned potential PET-OMATPES", "as_run": ["Learned potentials relaxed the crystal again, with its symmetry kept, so the structure and all values here come from their relaxations and not from DFT's. They give no moments and no gap. This is PET-OMATPES's structure."], "in_general": "Up to four learned potentials, and not DFT, relax the crystal, its elements and its likeliest competing phases: PET-MAD 1.6 and PET-OMATPES, which learned r²SCAN, and PET-OMat and MACE-MPA-0, which learned PBE. The first that suits it gives the values. None has dispersion or tells magnetic orders apart. For nine in ten dense, nonmagnetic crystals, volume was within 1% of r²SCAN's, and energy above competing phases within 25 meV per atom. ASE relaxes each structure, and our own scripts compare their energies. A gas is taken as a solid, with a fixed correction to r²SCAN's gas in the potentials that learned that functional."}, "notes": ["potential | learned from | space group | volume (Å³ per atom) | formation energy (eV per atom) | height above the lowest mixture (meV per atom) | height above the formula's lowest other listed structure (meV per atom)", "Fixed settings of the potentials' relaxations of a crystal and its competing phases, unless a run says otherwise: BFGS moves the atoms and the cell together, in steps of up to 0.15 Å, until the forces are under 0.003 eV/Å or ten energies in a row lie within 0.04 meV per atom. It stops after 300 steps, or fewer in a cell of over 20 atoms, and has then settled only if its energy moved by under 2 meV per atom in the last fifth of those steps."], "values": {"volume_in_a_learned_potential_at_its_own_relaxed_structure_in_Å³_per_atom": 15.21, "formation_energy_in_a_learned_potential_at_its_own_relaxed_structures_in_eV_per_atom": -0.013, "energy_above_competing_phases_in_a_learned_potential_at_its_own_relaxed_structures_in_meV_per_atom": 137}, "structure": {"cell": {"a": 7.419, "c": 5.108}, "sites": [["Mo", "4d", "1/3", "2/3", 0], ["Mo", "6g", 0.2321, 0, 0.25], ["Ge", "6g", 0.6061, 0, 0.25]], "relaxed_in": "r²SCAN", "starting_structure": "a calculated one from the Materials Project"}, "notes_on_the_results": {"notes": ["Learned potentials relaxed the crystal again, with its symmetry kept, so the structure and all values here come from their relaxations and not from DFT's. They give no moments and no gap. This is PET-OMATPES's structure.", "Relaxed Mo₅Ge₃: space group P6_3/mcm, 16 atoms in the primitive cell, 15.21 Å³ per atom, 9.52 g/cm³", "{\"group\": \"P6_3/mcm\", \"cell\": {\"a\": 7.402, \"c\": 5.129}, \"sites\": [[\"Mo\", \"4d\", \"1/3\", \"2/3\", 0], [\"Mo\", \"6g\", 0.2301, 0, 0.25], [\"Ge\", \"6g\", 0.6051, 0, 0.25]]}", "Neighbours: Mo1 has 8 Mo (2 at 2.56 and 6 at 3.19 Å) and 6 Ge at 2.61 Å. Mo2 has 5 Ge (2 at 2.54, 1 at 2.78 and 2 at 2.84 Å) and 10 Mo (2 at 2.95, 4 at 3.08 and 4 at 3.19 Å). Ge has 9 Mo at 2.54 to 2.84 Å and 2 Ge at 3.00 Å.", "PET-OMATPES | r²SCAN | P6_3/mcm | 15.21 | −0.013 | 137 | 101", "PET-OMat | PBE | P6_3/mcm | 15.45 | −0.001 | 140 | 104", "MACE-MPA-0 | PBE | P6_3/mcm | 15.12 | −0.034 | 115 | 89", "Each potential's energies are on its own scale. It relaxed the elements too, and the listed phases that were likeliest to compete: 2 compounds of other formulas and one other structure of this formula. In PET-OMATPES the energy above these competing phases is 137 meV per atom, which is the height above the mixture.", "PET-MAD is left out, since it learned from calculations without spin. Given the above, the following numbers count as no result, and can be far off. PET-MAD gave a volume of 15.19 Å³ per atom, a formation energy of 0.018 eV per atom, a height of 165 meV per atom above the lowest mixture and a height of 126 meV per atom above the formula's lowest other listed structure.", "In each potential, the lowest mixture is 70% Mo₃Ge (from the Materials Project, space group Pm-3n) and 30% MoGe₂ (from the Materials Project, space group Pnma), by atoms. In each potential, the formula's lowest other listed structure is Mo₅Ge₃ (from the Materials Project, space group I4/mcm).", "Relaxing the crystal took 9 steps in PET-OMATPES (from PET-MAD's result), 8 steps in PET-OMat and 13 steps in MACE-MPA-0."]}, "run_times": {"this_calculation": ["The learned potentials MACE-MPA-0, PET-MAD, PET-OMat and PET-OMATPES, relaxation in each, 7 runs: from 24 s (1 atom) to 30 s (16 atoms) on 4 vCPUs (AMD EPYC), summing to 3.1 min."]}}